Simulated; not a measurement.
{"formula": "TiCoSb", "space_group": "F-43m", "property": "relaxed structure and ground state", "method": {"name": "BLYP", "program": "dft", "in_general": "The crystal is relaxed with density functional theory in a plane-wave PAW code, using BLYP, a GGA functional, with spin. DFT starts from a learned potential's guess (PET-MAD or PET-OMat) where that lies near the starting structure, and from the starting structure too where the guess goes far. A few collinear magnetic orders are tried wherever a moment survives, and the relaxation keeps the starting symmetry unless such an order lowers it. All this is at 0 K, for perfectly ordered crystals, without zero-point energy, spin–orbit coupling, a Hubbard U or long-range dispersion forces."}, "values": {"volume_Å3_per_atom": 17.81, "density_g_per_cm3": 7.1, "formation_energy_eV_per_atom": -0.58, "band_gap_eV": 1.01, "least_direct_gap_eV": 1.6, "magnetic_order": "none"}, "structure": {"cell": {"a": 5.979}, "sites": [["Ti", "4a", 0, 0, 0], ["Co", "4c", 0.25, 0.25, 0.25], ["Sb", "4b", 0.5, 0.5, 0.5]], "relaxed_in": "BLYP", "starting_structure": "a calculated one from the Materials Project", "before_relaxation": {"space_group": "F-43m", "cell": {"a": 5.857}, "sites": [["Ti", "4a", 0, 0, 0], ["Co", "4c", 0.25, 0.25, 0.25], ["Sb", "4b", 0.5, 0.5, 0.5]]}}, "notes_on_the_results": {"notes": ["Relaxed TiCoSb: space group F-43m, 3 atoms in the primitive cell, 17.81 Å³ per atom, 7.10 g/cm³", "Neighbours: Ti has 4 Co at 2.59 Å and 6 Sb at 2.99 Å. Co has 4 Sb at 2.59 Å and 4 Ti at 2.59 Å. Sb has 4 Co at 2.59 Å and 6 Ti at 2.99 Å.", "Formation energy: −0.580 eV per atom, from hcp Ti (space group P6_3/mmc), ferromagnetic hcp Co (space group P6_3/mmc) and rhombohedral Sb (space group R-3m).", "Magnetism: no moments survive from a start with parallel spins.", "Band gap (BLYP): 1.01 eV, indirect, from Γ to X. The least direct gap is 1.60 eV, at a point near k = (0.2, 0.2, 0). Here k is in the reciprocal axes of the conventional cell."]}, "run_times": {"this_calculation": ["BLYP single point, 2 runs (3 atoms): 4 s (6×6×6 k-mesh, spin-polarised) and 4 s (9×9×9 k-mesh) on 4 vCPUs (AMD EPYC).", "BLYP relaxation (3 atoms, 6×6×6 k-mesh, 5 steps): 5 s on 4 vCPUs (AMD EPYC).", "BLYP single point with band energies, 2 runs (3 atoms, 6×6×6 k-mesh): 3 s (bands at 15 k-points) and 4 s (bands at 46 k-points) on 4 vCPUs (AMD EPYC).", "Together these used 80 vCPU-seconds."]}}